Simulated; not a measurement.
{"formula": "LiBrO3", "space_group": "P2_1", "property": "electric field gradients and quadrupole couplings", "method": {"name": "r²SCAN+rVV10", "program": "dft", "known_error": "In our tests on 74 crystals, 83 quadrupole couplings of various elements lay typically 10% from the measured ones, and within 25% four times in five, though small ones can be far off."}, "notes": ["The gradients are for atoms at rest. Vzz is the tensor's principal value of largest size. A coupling is the size of eQVzz/h, for the isotope's tabulated quadrupole moment Q (Stone, IAEA, INDC(NDS)-0833, 2021). A site's number counts its element's sites in the structure's order.", "The remaining notes are on the crystal's structure and ground state.", "The gap in r²SCAN+rVV10 is typically 20 to 30% too narrow, by our tests."], "caution": "The crystal's structure or ground state is in some doubt; see the notes after the results.", "values": {"sites": {"Li": {"Vzz_1e21_V_per_m2": -0.038, "asymmetry": 0.67, "isotope": "7Li", "quadrupole_coupling_size_MHz": 0.037, "highest_NQR_line_MHz": 0.02}, "Br": {"Vzz_1e21_V_per_m2": -47.9, "asymmetry": 0.02, "Vzz_axis": "at 66° to its shortest bond (to O)", "isotope": "79Br", "quadrupole_coupling_size_MHz": 358, "highest_NQR_line_MHz": 179}, "O1": {"Vzz_1e21_V_per_m2": 19.2, "asymmetry": 0.09, "isotope": "17O", "quadrupole_coupling_size_MHz": 11.9, "highest_NQR_line_MHz": 3.56}, "O2": {"Vzz_1e21_V_per_m2": 19.2, "asymmetry": 0.08, "isotope": "17O", "quadrupole_coupling_size_MHz": 11.9, "highest_NQR_line_MHz": 3.57}, "O3": {"Vzz_1e21_V_per_m2": 18.6, "asymmetry": 0.16, "isotope": "17O", "quadrupole_coupling_size_MHz": 11.5, "highest_NQR_line_MHz": 3.44}}}, "structure": {"cell": {"a": 5.45, "b": 4.971, "c": 5.491, "beta": 96.87}, "sites": [["Li", "2a", 0.1876, 0, 0.5018], ["Br", "2a", 0.2526, 0.5041, 0.153], ["O", "2a", 0.1043, 0.6483, 0.3698], ["O", "2a", 0.1955, 0.1819, 0.1929], ["O", "2a", 0.4536, 0.0556, 0.7534]], "relaxed_in": "r²SCAN+rVV10", "starting_structure": "a calculated one from the Alexandria database"}, "ground_state": {"method": "r²SCAN+rVV10", "program": "dft", "energy_above_hull_meV_per_atom": 92, "magnetic_order": "none"}, "notes_on_the_results": {"notes": ["Among the atoms of Br, Vzz lies along 2 different directions.", "By Löwdin's projections, Br's p orbital along the axis of Vzz holds 1.37 electrons, and the two across it 0.93 each on average. These counts move charge from anions to cations, so they compare only between sites with like neighbours, and to about 0.03 electron. In our tests such counts followed large changes of a gradient, but not always those of about 10%.", "The remaining notes are on the crystal's structure and ground state.", "Another structure of this formula, one built by analogy with a form of LiIO₃, in space group P6_3, lies 33 meV per atom below the crystal."]}, "run_times": {"this_property": ["r²SCAN+rVV10 single point with electric field gradients (10 atoms, 250 k-points): 53 s on 4 vCPUs (Intel Xeon).", "r²SCAN+rVV10 single point (10 atoms, 250 k-points): 40 s on 4 vCPUs (Intel Xeon).", "Together these used 6.2 vCPU-minutes."]}}